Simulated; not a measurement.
{"material": "a (001) superlattice of anatase TiO₂ and SiO₂, with 5 and 1 planes of cations in turn, stress-free", "wanted": "its permittivity, soft modes and gap, as a capacitor's dielectric", "series": ["a (001) superlattice of anatase TiO₂ and SiO₂, stress-free: the number of planes of each changes", "a (001) superlattice of anatase TiO₂ and another oxide, with 5 and 1 planes of cations in turn, stress-free: that oxide changes"], "method": "Plane-wave PAW DFT in VASP 6.6.1 (a patched build, r10), at 0 K and without spin, in a neutral periodic cell, Ti₁₀Si₂O₂₄. It has a cutoff of 600 eV, mostly the GW potentials, a correction for Pulay stress, and 16 k-points, moved a quarter of a step off Γ. The learned potential PET-MAD searched for distortions from 34 shaken starts, and PBEsol relaxed its lowest minimum. Each functional relaxed the atoms and the lattice itself, and went on downhill wherever a vibration at Γ was unstable, alone or with a strain, whose stiffness was taken from the learned potential. So only distortions with this cell's period were tried. Force constants are by central differences: along all 105 directions in PBEsol, and along the soft and polar ones (19 in r²SCAN+rVV10 and 19 in the LDA) in the others, with PBEsol's between the rest. Optical permittivities and Born charges are by perturbation theory, which VASP doesn't have for meta-GGAs. So each permittivity that is labelled r²SCAN+rVV10 has that functional's structure and forces, but PBEsol's optical part and Born charges on that structure. For fields of 1 MV/cm, the atoms are relaxed at fixed strain under the field's forces on their zero-field Born charges, with the symmetry that the field leaves. Gaps are on a finer mesh through Γ. A hybrid's is for the r²SCAN+rVV10 structure, as PBEsol's gap there plus the hybrid's change from it on a coarse mesh. The dielectric-dependent hybrid is PBE0 with its share of exact exchange set to 1 over PBEsol's mean optical permittivity there.", "definitions": "Permittivities are relative and at fixed strain, for one domain with classical ions at 0 K, and have no part from moving walls, hopping defects or carriers. a, b and c are the conventional axes of the ideal anatase structure, as this cell deforms them. Where it shears them, values along a, b and c are along the three perpendicular directions that lie nearest to them. A mean is a third of the trace. A numerical range is for every force constant being 0.1 eV/Å² stiffer or softer, and a permittivity is given as over a value where a direction that carries a dipole is too flat to resolve. The permittivity between two fields is the change in electric displacement over the change in field, each applied to the relaxed cell. An axis's soft mode is the lowest transverse vibration that gives at least a tenth of the ions' permittivity along it, or else the one that gives most. Where several give about a tenth, a slight change in the forces can change which that is. A negative frequency is an imaginary one. A polar distortion is one that allows a polarisation which the ions on their ideal sites wouldn't, and may be only a dopant's off-centring. Shifts are from the nearest ideal sites, less the anions' mean shift. Their polarisation has no part from the electrons, and includes that of the atoms that move around a dopant or vacancy, which isn't ferroelectricity. Space groups hold within 0.012 Å, and coordinations are Hoppe's effective ones. A cell's framework is the bonds of the cations on Ti's sites, up to 1.3 times each one's mean length. The cell counts as its phase while it keeps most of the ideal framework's bonds, gains few others, and keeps roughly its shape, so it may be tilted, distorted, or rebuilt around a dopant.", "known_errors": ["Against measurements, where the first method is judged by marks that were set beforehand. In these checks alone, a cell with any polar distortion counts as having a 1/ε of 0, since none of the measured crystals is ferroelectric.", "1/ε of rutile, anatase, SnO₂ and GeO₂ at room temperature, in r²SCAN+rVV10, PBEsol and the LDA: 7 values are off by a mean 27%, 31% and 21%, or with signs −23%, −31% and −19% (mark 20%). That misses.", "1/ε of rutile, titanates and BaZrO₃ under 50 K, in r²SCAN+rVV10, PBEsol and the LDA: 6 values are off by a mean 32%, 49% and 31%, or with signs −27%, −49% and −2.7% (mark 20%). That misses.", "1/ε between undoped oxides or their axes, in r²SCAN+rVV10, PBEsol and the LDA: 20 changes are off by 23%, 24% and 26% of their mean size (mark 50%); the sign is right in 20, 20 and 20 of 20 (mark 80%). That passes. Scored again afterwards, with each polar cell's own permittivity: 20 changes are off by 24%, 26% and 26% of their mean size; the sign is right in 20, 19 and 20 of 20.", "SrTiO₃'s permittivity between ±1 MV/cm at room temperature, from a fit that is probably extrapolated, and which of two directions in rutile a field lowers more, in r²SCAN+rVV10, PBEsol and the LDA: 1 value is off by 39%, 54% and 17%, or with signs 39%, 54% and 17% (mark 30%); the sign is right in 1, 1 and 1 of 1 (mark 100%). That misses.", "Undoped oxides' soft modes at room temperature, in r²SCAN+rVV10, PBEsol and the LDA: 11 values are off by a mean 17%, 27% and 15%, or with signs −14%, −27% and −9% (mark 15%). That misses.", "Undoped oxides' lattice constants at room temperature, in r²SCAN+rVV10, PBEsol and the LDA: 12 values are off by a mean 0.2%, 0.3% and 1.2%, or with signs −0.2%, −0.3% and −1.2% (mark 0.5%). That passes.", "Undoped oxides' optical permittivity, which for the first method is PBEsol's on its structure, in r²SCAN+rVV10, PBEsol and the LDA: 7 values are off by a mean 15%, 16% and 15%, or with signs 15%, 16% and 15% (mark 10%). That misses.", "Undoped oxides' gaps, mostly optical ones, in HSE06, the dielectric-dependent hybrid, r²SCAN+rVV10, PBEsol and the LDA: 18 values are off by a mean 8%, 6%, 29%, 42% and 40%, or with signs −2.6%, 3.0%, −29%, −42% and −40% (mark 10%); 11 changes are off by 38%, 20%, 38%, 48% and 43% of their mean size (mark 50%); the sign is right in 10, 11, 10, 9 and 10 of 11 (mark 80%). That passes.", "No superlattice has a check against measurements.", "A ferroelectric cell's permittivity is that of one frozen domain. So a dopant or strain that makes it more polar can lower it here, and yet raise it at room temperature, by bringing the Curie point nearer. No such permittivity has a check against measurements.", "A finer k-mesh moved a soft mode's force constant by up to 0.1 eV/Å² in rutile, anatase and SrTiO₃, which is about 3% of a permittivity of 100, and 30% of one of 1,000. Equivalent axes can differ by as much. Four cases were repeated whole on finer meshes, which moved their gaps by under 1%.", "In the first 63 repeats in Quantum ESPRESSO, with other potentials, PBEsol's 1/ε differed by a median 3%. Soft crystals differed more: KTaO₃'s permittivity was about 330 here and 2,500 there, and BaO's 109 and 75.", "The learned potential slightly favours polar forms. Of the first 135 cells that were searched again from another seed, two ended lower, by 1 and 4 meV per formula unit. "], "static_permittivity_normal_to_the_layers": {"r²SCAN+rVV10": 18.7, "PBEsol": 19.4, "LDA": 18.4}, "static_permittivity_along_a_b_c": {"r²SCAN+rVV10": [37.8, 37.8, 18.7], "PBEsol": [38.4, 38.4, 19.4], "LDA": [32.3, 32.3, 18.4]}, "mean_static_permittivity": {"r²SCAN+rVV10": 31.4, "PBEsol": 32.0, "LDA": 27.7}, "optical_permittivity_along_a_b_c": {"PBEsol on the r²SCAN+rVV10 structure": [6.22, 6.22, 5.82], "PBEsol": [6.21, 6.21, 5.82], "LDA": [6.21, 6.21, 5.81]}, "normal to the layers": {"static_permittivity's_numerical_range": {"r²SCAN+rVV10": [18.6, 18.8], "PBEsol": [19.3, 19.5], "LDA": [18.3, 18.6]}, "permittivity_between_fields_of_±1_MV_per_cm": {"r²SCAN+rVV10": 18.7, "PBEsol": 19.4, "LDA": 18.4}, "polarisation_gained_in_each_field_uC_per_cm2": {"r²SCAN+rVV10": [1.57, 1.57], "PBEsol": [1.63, 1.63], "LDA": [1.54, 1.54]}, "energy_stored_in_each_field_J_per_cm3": {"r²SCAN+rVV10": [0.78, 0.78], "PBEsol": [0.82, 0.82], "LDA": [0.77, 0.77]}}, "soft_mode_along_a_b_c_per_cm": {"r²SCAN+rVV10": [269, 269, 396], "PBEsol": [257, 257, 387], "LDA": [263, 263, 407]}, "its_share_of_the_ions'_permittivity": {"r²SCAN+rVV10": [0.39, 0.39, 0.9], "PBEsol": [0.41, 0.41, 0.91], "LDA": [0.16, 0.16, 0.88]}, "the_cell's_lowest_and_highest_optical_vibration_per_cm": {"PBEsol": [35, 836]}, "gap_eV": {"r²SCAN+rVV10": 2.1, "PBEsol": 1.74, "LDA": 1.76, "HSE06": 3.25, "dielectric-dependent hybrid": 3.19}, "dielectric-dependent_hybrid's_share_of_exact_exchange": 0.164, "space_group": {"r²SCAN+rVV10": "I-4m2", "PBEsol": "I-4m2", "LDA": "C2, barely polar"}, "a_b_c_A": {"r²SCAN+rVV10": [3.708, 3.708, 9.533], "PBEsol": [3.704, 3.704, 9.581], "LDA": [3.671, 3.671, 9.518]}, "angles_deg": {"r²SCAN+rVV10": [90.0, 90.0, 90.0], "PBEsol": [90.0, 90.0, 90.0], "LDA": [90.6, 90.6, 90.0]}, "volume_per_formula_unit_A3": {"r²SCAN+rVV10": 32.77, "PBEsol": 32.86, "LDA": 32.07}, "mean_polar_shift_of_Ti_along_a_b_c_A": {"r²SCAN+rVV10": [0.0, 0.0, 0.0], "PBEsol": [0.0, 0.0, 0.0], "LDA": [-0.005, 0.005, 0.0]}, "polarisation_of_the_ions'_shifts_by_formal_charges_uC_per_cm2": {"r²SCAN+rVV10": 0.0, "PBEsol": 0.0, "LDA": 0.5}, "saddles_that_it_left": {"LDA": ["I-4m2, with a vibration that is unstable only if the strain follows, for a gain of 0.19 meV per formula unit"]}, "what_explains_them_in_r²SCAN+rVV10": {"by_element": {"Ti": {"mean_bond_A": 1.935, "shortest_bond_A": 1.906, "coordination": 5.9, "largest_shift_A": 0.15, "mean_PBEsol_born_charge_along_a_b_c_e": [6.36, 6.36, 5.32]}, "Si": {"mean_bond_A": 1.804, "shortest_bond_A": 1.72, "coordination": 5.7, "largest_shift_A": 0.0, "mean_PBEsol_born_charge_along_a_b_c_e": [4.03, 4.03, 4.53]}, "O": {"largest_shift_A": 0.26, "mean_PBEsol_born_charge_along_a_b_c_e": [-2.99, -2.99, -2.59]}}, "framework's_bonds": {"ideal": 72, "lost": 0, "new": 0}, "valence_edge": {"over_the_mean_potential_at_the_oxygen_cores_eV": 122.9, "elements'_shares": {"O": 0.91, "Ti": 0.09}}, "conduction_edge": {"over_the_mean_potential_at_the_oxygen_cores_eV": 125.0, "elements'_shares": {"Ti": 0.98}}}, "changes": {"from": "anatase TiO₂, stress-free", "1000 over the mean static permittivity": {"r²SCAN+rVV10": 10.8, "PBEsol": 11.9, "LDA": 13.7, "methods_agree_on_the_sign": "yes"}, "the gap, in eV": {"r²SCAN+rVV10": -0.45, "PBEsol": -0.4, "LDA": -0.35, "HSE06": -0.44, "dielectric-dependent hybrid": -0.31, "methods_agree_on_the_sign": "yes"}}, "r²SCAN+rVV10_structure": {"cell_A": [[3.708, 3.708, -0.001], [3.708, -3.708, 0.0], [-1.856, -1.856, -14.298]], "fractional_positions": {"Ti": "0.1690 0.7500 0.8379; 0.1615 0.5000 0.3229; 0.9977 0.2500 0.4954; 0.6690 0.2500 0.8379; 0.3333 0.0000 0.6667; 0.6615 0.0000 0.3229; 0.0052 0.0000 0.0104; 0.4977 0.7500 0.4954; 0.8333 0.5000 0.6667; 0.5052 0.5000 0.0104", "Si": "0.3333 0.2500 0.1667; 0.8333 0.7500 0.1667", "O": "0.4346 0.5000 0.8692; 0.0989 0.7500 0.6977; 0.2390 0.7500 0.9780; 0.0927 0.5000 0.1854; 0.0678 0.2500 0.6356; 0.2320 0.5000 0.4641; 0.9346 0.0000 0.8692; 0.5989 0.2500 0.6977; 0.7390 0.2500 0.9780; 0.4035 0.0000 0.8069; 0.2632 0.0000 0.5264; 0.5927 0.0000 0.1854; 0.2732 0.2500 0.0464; 0.3935 0.2500 0.2869; 0.7320 0.0000 0.4641; 0.0740 0.0000 0.1479; 0.4277 0.7500 0.3554; 0.5678 0.7500 0.6356; 0.9035 0.5000 0.8069; 0.7632 0.5000 0.5264; 0.9277 0.2500 0.3554; 0.7732 0.7500 0.0464; 0.8935 0.7500 0.2869; 0.5740 0.5000 0.1479"}}, "notes_on_the_results": {"doubts": ["The functionals end in different space groups, which adds to their differences."]}, "run_times": ["a search with the learned potential PET-MAD (36 atoms): 125 s on 16 vCPUs (Intel Xeon).", "PBEsol relaxation in VASP, 3 runs (36 atoms): 575 to 1,309 s each on 32 vCPUs (AMD EPYC).", "PBEsol forces on displaced atoms in VASP, 4 runs (36 atoms): 1,121 to 1,580 s each on 32 vCPUs (AMD EPYC, Intel Xeon).", "r²SCAN+rVV10 relaxation in VASP (36 atoms): 1,291 s on 32 vCPUs (AMD EPYC).", "PBEsol permittivity and Born charges by perturbation theory in VASP, 2 runs (36 atoms): 1,796 to 2,397 s each on 32 vCPUs (AMD EPYC).", "r²SCAN+rVV10 forces on displaced atoms in VASP, 6 runs (36 atoms): 628 to 1,293 s each on 32 vCPUs (AMD EPYC, Intel Xeon).", "r²SCAN+rVV10 relaxation under constant forces in VASP (36 atoms): 1,172 s on 32 vCPUs (AMD EPYC).", "r²SCAN+rVV10 levels on a fine mesh in VASP (36 atoms): 359 s on 32 vCPUs (AMD EPYC).", "PBEsol relaxation under constant forces in VASP (36 atoms): 403 s on 32 vCPUs (AMD EPYC).", "PBEsol levels on a fine mesh in VASP, 2 runs (36 atoms): 280 to 396 s each on 32 vCPUs (AMD EPYC, Intel Xeon).", "LDA relaxation in VASP, 2 runs (36 atoms): 453 to 996 s each on 32 vCPUs (Intel Xeon).", "LDA forces on displaced atoms in VASP, 7 runs (36 atoms): 270 to 1,270 s each on 32 vCPUs (AMD EPYC, Intel Xeon).", "LDA permittivity and Born charges by perturbation theory in VASP (36 atoms): 1,773 s on 32 vCPUs (AMD EPYC).", "LDA relaxation under constant forces in VASP (36 atoms): 602 s on 32 vCPUs (AMD EPYC).", "LDA levels on a fine mesh in VASP (36 atoms): 233 s on 32 vCPUs (AMD EPYC).", "HSE06 single point in VASP (36 atoms): 1,149 s on 32 vCPUs (Intel Xeon).", "dielectric-dependent hybrid single point in VASP (36 atoms): 911 s on 32 vCPUs (Intel Xeon)."]}